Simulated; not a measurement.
{"material": "amorphous Ge₂₀Te₅₀Se₂₅S₅", "nominal_atomic_percent": {"Ge": 20.0, "S": 5.0, "Se": 25.0, "Te": 50.0}, "how_its_cells_were_made": "A learned potential (a NEP) cooled 6 melts of about 100 atoms (starting temperature 1200 K) at 0.7 K/ps, under 0.3 GPa, and another, PET-MAD, annealed them. VASP, in r²SCAN+rVV10 without spin, then relaxed each glass's atoms and volume at 0 K. The melts were cooled under a load, which was chosen to bring six trial glasses near their measured densities. So fast a quench leaves more disorder than a real glass has, and the composition may really crystallise or unmix.", "cell": "Number 5 of 6. One cell's values scatter about the glass's.", "atoms_in_the_cell": {"Ge": 20, "S": 5, "Se": 25, "Te": 50}, "structure": {"method": "A learned potential's quench, last relaxed in r²SCAN+rVV10 by our DFT code.", "cubic_cell_side_angstrom": 14.879, "positions_angstrom": {"Ge": [[7.93, 1.02, 0.19], [11.96, 5.3, 12.07], [12.94, 8.55, 1.46], [5.28, 10.21, 0.03], [10.3, 8.47, 14.01], [13.81, 7.32, 4.68], [8.42, 12.26, 5.88], [6.16, 5.9, 4.91], [5.49, 13.64, 7.85], [7.96, 3.24, 3.17], [11.92, 12.2, 11.7], [2.16, 13.68, 6.43], [5.58, 3.64, 0.64], [12.29, 11.53, 14.03], [11.05, 1.71, 2.18], [7.37, 9.57, 4.99], [8.36, 6.29, 11.6], [10.53, 9.35, 10.15], [6.14, 13.0, 13.91], [4.61, 8.46, 3.0]], "S": [[6.95, 3.78, 5.08], [12.5, 10.24, 2.85], [7.84, 10.43, 7.04], [8.18, 13.9, 14.14], [10.14, 3.19, 3.65]], "Se": [[8.39, 11.29, 3.7], [3.75, 12.14, 7.33], [5.02, 9.61, 5.05], [4.78, 0.9, 8.5], [10.16, 10.73, 14.77], [5.28, 6.13, 7.11], [3.88, 4.92, 14.52], [7.55, 4.77, 1.43], [6.46, 8.76, 1.51], [8.12, 7.67, 13.54], [14.16, 1.57, 7.58], [6.38, 2.22, 13.77], [6.72, 10.85, 13.12], [12.05, 9.84, 8.42], [4.37, 6.11, 3.36], [10.63, 12.91, 6.52], [10.72, 14.39, 3.04], [10.11, 1.95, 0.02], [9.81, 11.44, 10.94], [9.78, 4.44, 12.1], [14.41, 6.97, 2.41], [5.02, 12.39, 1.06], [6.94, 14.13, 6.03], [13.31, 2.2, 2.04], [11.1, 7.15, 0.9]], "Te": [[1.1, 0.1, 2.63], [10.96, 6.54, 7.0], [0.79, 7.34, 11.44], [14.59, 12.67, 2.07], [13.15, 4.21, 14.1], [12.98, 7.19, 8.82], [7.08, 0.82, 2.67], [8.38, 7.23, 4.5], [2.19, 4.1, 1.47], [8.56, 7.8, 9.48], [2.39, 9.5, 2.13], [2.2, 1.03, 7.81], [0.67, 3.61, 4.32], [13.24, 4.43, 9.9], [10.45, 0.34, 5.49], [4.27, 2.34, 2.43], [2.98, 11.82, 11.06], [3.91, 3.96, 7.06], [2.09, 9.46, 9.4], [11.78, 8.99, 4.83], [3.16, 13.74, 4.02], [11.98, 14.71, 11.96], [0.62, 12.77, 12.22], [13.56, 1.63, 4.96], [0.94, 1.52, 13.93], [14.66, 12.62, 6.44], [0.4, 6.02, 13.88], [2.89, 3.44, 11.34], [2.63, 14.33, 14.69], [6.72, 12.64, 9.89], [4.39, 14.25, 12.37], [13.02, 13.94, 14.82], [4.8, 9.05, 9.79], [7.51, 2.06, 10.36], [8.71, 3.45, 8.34], [6.19, 5.1, 11.01], [1.21, 4.66, 6.9], [11.33, 2.72, 8.52], [3.14, 9.15, 13.96], [2.36, 5.59, 9.77], [4.72, 7.54, 12.12], [1.19, 1.19, 11.15], [12.05, 8.09, 11.99], [1.17, 7.95, 5.89], [14.22, 9.85, 14.47], [13.94, 11.27, 10.27], [8.77, 14.49, 9.82], [13.77, 14.03, 8.66], [12.79, 5.07, 5.48], [1.54, 10.39, 4.66]]}}, "density": {"method": "The volume that VASP's r²SCAN+rVV10 gave after the learned potential's quench.", "known_error": "It was about 4% under the measured density in 32 chalcogenide glasses and films.", "g_per_cm3": 5.02}, "thermal_conductivity": {"method": "Calculated by the harmonic theory of Allen and Feldman, in r²SCAN+rVV10 without spin, by our plane-wave PAW DFT code. That relaxed the cell's atoms again at its volume, to 0.003 eV/Å, and found its force constants by perturbation theory, at 300 eV and Γ. They were interpolated to 4×4×4 wavevectors. The long-ranged forces of the Born charges are left out in this cell, where the filled and empty levels at that k-point, which may be a defect's, lie within 0.5 eV, and the levels there are smeared by 0.05 eV. A mode's diffusivity sums its couplings to the others by the heat flux, and we gave that sum's delta function a Gaussian's standard deviation of 0.31 meV, which is four spacings of the lower half of the modes. The modes have Bose–Einstein statistics, and the structure is frozen at every temperature. Anharmonicity, the long free paths of sound waves, any electrons' heat and a film's interfaces are left out.", "known_error": "It usually reads low, and it failed its check on changes. For about 35 chalcogenide glasses and films at room temperature, it gave a median of about 0.75 of the measured value, and 0.6 to 1.15 for eight in ten. Most bulk selenides read about 0.7, as did Ge₂Sb₂Te₅, the best-measured film, while one laboratory's films and two Te-rich glasses mostly read high. It followed the changes among bulk Ge–Ga–Se glasses, but among like tellurides it did worse than assuming none. Other temperatures are unchecked, and many such glasses soften or crystallise below 600 K.", "at_300_k_w_per_m_k": 0.123, "along_x_y_and_z_at_300_k_w_per_m_k": [0.112, 0.125, 0.133], "by_temperature_w_per_m_k": {"100 K": 0.116, "150 K": 0.12, "200 K": 0.122, "250 K": 0.123, "300 K": 0.123, "400 K": 0.124, "500 K": 0.124, "600 K": 0.124}}, "run_times": ["r²SCAN+rVV10 relaxation, perturbation theory and Allen–Feldman sums in our DFT code (100 atoms): 2,330 s on 16 vCPUs (AMD EPYC)."]}